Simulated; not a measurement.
{"formula": "NaBr7", "space_group": "P-1", "property": "refractive index and optical absorption", "method": {"name": "r²SCAN+rVV10 by independent particles, moved to HSE06's gap, without excitons, local fields, phonons or spin–orbit coupling", "program": "dft", "known_error": "In our tests on 54 crystals with direct gaps over 1.2 eV, it missed the refractive index measured below the gap by 3% on average, while Abbe numbers were about a quarter too high, and absorption near the edge was often only half the measured."}, "notes": ["Local fields would lower the index and the absorption most for light polarised perpendicular to its layers. In our tests on four layered semiconductors, that index less the one within the layers was 0.2 to 0.6 too high, so a large birefringence may be half the real one, and a small one many times too small or of the wrong sign.", "The onsets share the error of HSE06's gap. In our tests on 150 semiconductors to which it gave 1 to 4 eV, HSE06 missed the measured gap by 0.3 eV on average, and was up to about 1 eV too narrow in ionic ones.", "Coordinates of k are in the reciprocal axes of the conventional cell.", "The remaining notes are on the crystal's structure and ground state.", "The gap of a halide in r²SCAN+rVV10 is typically 25 to 35% too narrow, by our tests."], "caution": "Some of these results are doubtful; see the notes after them.", "structure": {"cell": {"a": 8.923, "b": 8.171, "c": 8.467, "alpha": 98.64, "beta": 116.14, "gamma": 105.75}, "sites": [["Na", "2i", 0.2465, 0.4657, 0.2945], ["Br", "2i", 0.0333, 0.7849, 0.582], ["Br", "2i", -0.0333, 0.3058, 0.748], ["Br", "2i", 0.042, 0.8806, 0.8721], ["Br", "2i", 0.2799, 0.5654, -0.0476], ["Br", "2i", 0.4924, 0.2812, 0.3012], ["Br", "2i", 0.5745, 0.8313, 0.1517], ["Br", "2i", 0.4368, 0.2002, 0.5479]], "relaxed_in": "r²SCAN+rVV10", "starting_structure": "a calculated one from the Open Quantum Materials Database"}, "values": {"refractive_index_at_long_wavelengths": 2.32, "electronic_permittivity": 5.39, "refractive_index_at_589_nm": 2.59, "refractive_index_at_589_nm_by_polarisation": {"at 31° from b": 1.75, "at 53° from a": 2.55, "at 11° from c": 3.25}, "birefringence_at_long_wavelengths": 1.114, "birefringence_at_589_nm": 1.496, "abbe_number": null, "onset_of_direct_absorption_at_1_per_μm_eV": 2.87, "onset_above_band_gap_eV": 0.43, "onset_of_direct_absorption_at_10_per_μm_eV": 3.03, "direct_absorption_at_589_nm_per_μm": 0, "efficiency_of_an_ideal_solar_cell_0.5_μm_thick_by_direct_absorption_percent": 5.4}, "ground_state": {"method": "r²SCAN+rVV10", "program": "dft", "energy_above_hull_meV_per_atom": 32, "magnetic_order": "none"}, "notes_on_the_results": {"notes": ["Every transition is moved up by 0.85 eV, which makes the least direct gap 2.77 eV, as in HSE06. The band gap in HSE06 is 2.45 eV, and without phonons nothing is absorbed between the two.", "The transition across r²SCAN+rVV10's least direct gap, at the zone-boundary point k = (0.5, 0, −0.5), is forbidden or nearly so: its Kane energy 2|p|²/m is under 0.01 eV. The first transition at that point whose mean Kane energy is 1 eV or more lies 0.40 eV higher.", "Some polarisation reaches 1 per μm at 2.85 eV, and at 2.98 eV all of them do, a spread of 0.13 eV. The first polarisation lies at 31° from c and the last at 37° from a, 80° apart.", "Up to 10 eV, the mean ε₂, smoothed by 0.1 eV, has peaks of 12 at 3.6 eV, 11 at 4.5 eV and 0.46 at 7.2 eV.", "The mean index rises by 0.3003 from 656 to 486 nm, for an Abbe number of 5.3, which doesn't count, since with phonons the crystal would absorb some of that light across its indirect gap.", "Sunlight (AM1.5G) offers 6.9 mA/cm² above the band gap of 2.45 eV, of which a film 500 nm thick on a mirror, with no reflection at its front, absorbs 2.8 by direct transitions. With only the radiative loss of a perfect absorber with that gap, a film's efficiency would be 5.4%. With so indirect a gap a real film also absorbs with a phonon's help, as silicon does, and could be far more efficient.", "The remaining notes are on the crystal's structure and ground state.", "The crystal's relaxation moved far from the starting structure.", "Started from a learned potential's guess instead, DFT relaxes the crystal into another form, with space group P-1 and 31.72 Å³ per atom, which is 4 meV per atom lower."]}, "run_times": {"this_property": ["HSE06 single point with band energies (16 atoms, 3×3×3 k-mesh, bands at 8 k-points): 23 s on 32 vCPUs (AMD EPYC).", "r²SCAN+rVV10 single point with independent-particle optics (16 atoms, 36 k-points, 146 bands, k·p interpolation between the k-points): 41 s on 16 vCPUs (Intel Xeon).", "r²SCAN+rVV10 single point with independent-particle optics (16 atoms, 36 k-points, 1 k-point for the optics, 31 empty bands): 16 s on 16 vCPUs (AMD EPYC).", "Together these used 27 vCPU-minutes."]}}